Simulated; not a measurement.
{"formula": "Na2CdGe2Se6", "space_group": "Cc", "property": "the gap's shift by zero-point motion and by warming, and its slope", "method": {"name": "the gap with temperature, starting from the crystal as relaxed in r²SCAN+rVV10", "program": "VASP 6.6.1; our DFT code; the learned potential PET-OMAD; the learned potential PET-MAD", "settings": {"functional": "r2SCAN"}, "run_in": "r²SCAN", "by_quantity": ["band gap: r²SCAN+rVV10's gap plus its shift to 300 K, by r²SCAN's harmonic phonons, and in part a learned potential's expansion of a structure that it relaxed and DFT didn't", "slope of the gap with temperature, zero-point shift of the gap: r²SCAN's harmonic phonons, and in part a learned potential's expansion of a structure that it relaxed and DFT didn't"], "in_general": "Second-order perturbation theory (Allen, Heine and Cardona, non-adiabatic) shifts the ground state's band edges by PBEsol's or r²SCAN's harmonic phonons, corrected for long polar waves. Thermal expansion comes from a learned potential, which relaxes the crystal itself, and its effect from the ground state's method. Anharmonicity, spin–orbit coupling and excitons are omitted. PBE's zero-point shifts mostly lie within 25% of measured ones (Miglio and others, 2020), and slopes are usually too gentle. A run that names no functional takes r²SCAN where the tool allows that for the crystal, and otherwise PBEsol. In our tests on 15 crystals, r²SCAN's zero-point shifts were 40% over measured ones at the median. PBEsol's shifts are ABINIT's or Quantum ESPRESSO 7.5's, with our own pseudopotentials. r²SCAN's are VASP's, from displaced supercells. Our scripts join the sums and work out α, the expansion, supercells' force constants and, outside ABINIT, the longest waves."}, "caution": "Some of these results are doubtful; see the notes after them.", "structure": {"cell": {"a": 7.542, "b": 13.22, "c": 12.11, "beta": 98.49}, "sites": [["Na", "4a", 0, 0.0042, 0], ["Na", "4a", 0.1095, 0.3009, 0.633], ["Cd", "4a", 0.1692, 0.2515, 0.2906], ["Ge", "4a", 0.0483, 0.3599, 0.0106], ["Ge", "4a", 0.3589, 0.0228, 0.7623], ["Se", "4a", 0.0892, 0.0581, 0.2732], ["Se", "4a", 0.1279, 0.4333, 0.8438], ["Se", "4a", 0.3158, 0.3449, 0.1322], ["Se", "4a", 0.3433, 0.1884, 0.8182], ["Se", "4a", 0.3755, 0.2865, 0.4835], ["Se", "4a", 0.3898, 0.0034, 0.0697]], "relaxed_in": "r²SCAN+rVV10", "starting_structure": "a measured one from the Crystallography Open Database"}, "values": {"zero-point_shift_of_the_gap_with_r²SCAN's_phonons_in_meV": -136, "shift_of_the_gap_at_300_K_from_the_static_crystal's_with_r²SCAN's_phonons_in_meV": -357, "change_of_the_gap_with_temperature_near_300_K_with_r²SCAN's_phonons_in_meV/K": -1.036, "change_of_the_gap_with_temperature_near_300_K_at_a_fixed_lattice_with_r²SCAN's_phonons_in_meV/K": -0.993, "zero-point_shift_of_the_gap_at_a_fixed_lattice_with_r²SCAN's_phonons_in_meV": -136, "shift_of_the_gap_at_300_K_at_a_fixed_lattice_with_r²SCAN's_phonons_in_meV": -362, "band_gap_at_300_K_with_r²SCAN's_phonons_in_eV": 1.55, "Fröhlich_coupling_α_of_the_more_strongly_coupled_carrier_with_r²SCAN's_phonons": 1.8}, "notes_on_the_results": {"notes": ["The gap with temperature, by the non-adiabatic theory of Allen, Heine and Cardona in VASP, with r²SCAN's electrons and harmonic phonons in the ground state's own cell. Relaxed again in this calculation, the atoms move by up to 0.01 Å. Between the ground state's band edges this calculation has a gap of 1.93 eV.", "At a fixed lattice, zero-point motion moves the valence edge (at Γ) by +60 meV and the conduction edge (at Γ) by −76, and so the gap by −136. At 300 K these are +154, −208 and −362 meV.", "For comparison, the long-range field of polar phonons alone would bind a hole by 42 meV (α = 1.8, with ⟨√m⟩² = 1 electron masses), and an electron by 31 meV (α = 1.4, with ⟨√m⟩² = 0.55 electron masses). That is Fröhlich's αħω, with ε∞ = 5.4, ε₀ = 9.0 and a mean polar phonon of 23 meV. The Born charges and ε∞ are by perturbation theory in our DFT code, with r²SCAN.", "The phonons' mean energy is 18 meV. The atoms' root mean square displacements along one axis at 0 and 300 K are, in pm: Na 8.4 and 20.7; Ge 4.4 and 12.1; Se 5.0 and 14.7; Cd 4.8 and 15.3.", "The thermal expansion is by the quasi-harmonic approximation to first order, in the learned potential PET-OMAD, on a structure that the potential relaxed and DFT didn't. Put on the ground state's own cell, it changes the volume by +0.65% at 0 K and +2.59% at 300 K, by which temperature it has changed a by +1.35%, b by −0.06% and c by +1.40%. In r²SCAN+rVV10 that moves the gap by 0 and +5 meV, with a slope of −0.043 meV/K near 300 K. A second learned potential, PET-MAD, gives its own expansion, likewise of a structure that it relaxed, by which the gap in r²SCAN+rVV10 moves by −2 and −6 meV, with a slope of −0.018 meV/K. Such potentials' expansions are typically 10 to 20% off measurement, and they often err on which axis expands more.", "In all, the gap lies −136 meV from the static crystal's at 0 K, and −357 meV at 300 K. Near 300 K it changes by −1.036 meV/K: −0.993 by vibrations and −0.043 by expansion. With r²SCAN+rVV10's static gap of 1.91 eV, that leaves 1.55 eV at 300 K.", "The phonons were calculated in one supercell, of 88 atoms and with one wave vector for its electrons, and interpolated to a mesh of 10×10×6, with a correction for longer polar waves. Halving that mesh moves the shifts at 0 and 300 K by 27 and 5 meV, and the slope by 0.10 meV/K. The sum's broadening, of 20 meV, makes the polar phonons' part of the slope a tenth or two too steep. The interpolation has the atoms' dipoles but not their quadrupoles, which overstates the piezoelectric coupling to sound, and can steepen the gap's fall by a few hundredths of a meV/K. Na moves so far that anharmonicity, which is left out, probably matters at 300 K."], "on_the_method": {"caveats": ["The interpolation has the atoms' dipoles but not their quadrupoles, which overstates the piezoelectric coupling to sound, and can steepen the gap's fall by a few hundredths of a meV/K. Na moves so far that anharmonicity, which is left out, probably matters at 300 K.", "A second learned potential, PET-MAD, gives its own expansion, likewise of a structure that it relaxed, by which the gap in r²SCAN+rVV10 moves by −2 and −6 meV, with a slope of −0.018 meV/K. Such potentials' expansions are typically 10 to 20% off measurement, and they often err on which axis expands more."]}}, "run_times": {"this_calculation": ["Our DFT code, r²SCAN single point (22 atoms, 24 k-points): 30 s on 4 vCPUs (AMD EPYC).", "Our DFT code, r²SCAN DFPT permittivity and Born charges with their ground state (22 atoms, 24 k-points, further k-points of its own for the field's response): 66 s on 16 vCPUs (AMD EPYC).", "The learned potential PET-OMAD, relaxation, and quasi-harmonic phonons in supercells (22-atom unit cell): 2.1 min on 16 vCPUs (AMD EPYC).", "Our DFT code, r²SCAN+rVV10 single point, 7 runs (22 atoms, 75 k-points): 28 to 57 s each on 16 vCPUs, summing to 4.1 min.", "Our DFT code, r²SCAN+rVV10 single point with band energies, 7 runs (22 atoms, 18 k-points): from 34 s (bands at 42 k-points) to 79 s (bands at 50 k-points) on 16 vCPUs, summing to 5.3 min.", "The learned potential PET-MAD, relaxation, and quasi-harmonic phonons in supercells (22-atom unit cell): 2.5 min on 16 vCPUs (AMD EPYC)."]}}